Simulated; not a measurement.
{"formula": "Mn2Si", "space_group": "Pnma", "property": "plasma frequency and Fermi velocity", "method": {"name": "r²SCAN", "program": "The DFT code and BoltzTraP2 26.3.1", "known_error": "In our tests on 28 metals, its plasma frequencies missed the measured ones by 13% in the median and were mostly too high, most of all in the magnets Fe and FeSn, at 1.7 and 2.6 times the measured."}, "notes": ["BoltzTraP2 interpolated the bands from 1596 irreducible k-points. The sums over the Fermi surface are at 300 K, without spin–orbit coupling. The plasma frequency is Drude's, unscreened. All electrons are taken to have one mean free path λ, which isn't calculated. Correlations that make electrons heavier are left out.", "These are the figures of the magnetic order that is given, and can change much with that order.", "The remaining notes are on the crystal's structure and ground state.", "r²SCAN can give a metal moments that are too large, or that the real one lacks, and can choose the wrong order.", "r²SCAN's large moments on Mn made several metals' volumes over 5% too large in our tests."], "structure": {"cell": {"a": 5.061, "b": 3.921, "c": 7.485}, "sites": [["Mn", "4c", 0.0832, 0.25, 0.1885], ["Mn", "4c", 0.154, 0.25, 0.54], ["Si", "4c", 0.2038, 0.25, 0.8619]], "relaxed_in": "r²SCAN", "starting_structure": "a calculated one from the Open Quantum Materials Database"}, "values": {"plasma_frequency_eV": 2.85, "rms_fermi_velocity_1e5_m_per_s": 2.92, "resistivity_times_mean_free_path_1e-16_ohm_m2": 19.4, "lowest_plasma_frequency_eV": 2.43, "highest_plasma_frequency_eV": 3.47, "resistivity_times_mean_free_path_along_best_axis_1e-16_ohm_m2": 13.9, "resistivity_times_mean_free_path_along_worst_axis_1e-16_ohm_m2": 26.9, "spin_polarisation_of_current_percent": 1}, "ground_state": {"method": "r²SCAN", "program": "dft", "energy_above_hull_meV_per_atom": 78, "magnetic_order": "ferromagnetic"}, "notes_on_the_results": {"notes": ["The plasma frequency is 3.47 eV along b, 2.54 along c and 2.43 along a, with a root mean square of 2.85.", "The resistivity times λ is 13.9 × 10⁻¹⁶ Ω m² along b, 22.1 along c and 26.9 along a, with a harmonic mean of 19.4.", "The mean plasma frequency is 2.03 eV for the majority spin and 2.00 eV for the minority spin, which add in squares. In these sums the two spins have 0.14 and 0.31 states per eV and atom, with root-mean-square velocities of 3.75 and 2.47 × 10⁵ m/s. With one relaxation time, the current's spin polarisation is 1%, in favour of the majority spin."]}, "run_times": {"this_property": ["r²SCAN single point with band energies, 11 runs (12 atoms, 600 k-points, spin-polarised): from 13 s (bands at 99 k-points) to 35 s (bands at 292 k-points) on 16 vCPUs, summing to 5.1 min.", "BoltzTraP2, band interpolation and Boltzmann transport, 4 runs (12 atoms): from 6 s (13 bands, 99 irreducible k-points) to 16 s (18 bands, 1,596 irreducible k-points) on 4 vCPUs (AMD EPYC), summing to 34 s.", "Together these used 84 vCPU-minutes."]}}